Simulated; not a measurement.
{"formula": "Sr2YInS5", "space_group": "Cmc2_1", "property": "relaxed structure and formation energy", "method": {"name": "r²SCAN", "program": "dft", "known_error": "On compounds other than oxides and halides in our tests, it missed measured formation enthalpies by 0.06 eV per atom and volumes by 1.6% on average. Its competing phases and elements may have used one too. Put on one zero, their energies agreed within 0.13 meV per atom in nine of ten, but about one magnetic run in fifty ended in another state."}, "notes": ["The hull is built from a list of measured and predicted phases of these elements, in the same method. Most of those were relaxed by a learned potential and then loosely by DFT, which in a few left the potential's cell as it was.", "In our tests the cohesive energies of 22 transition metals missed by 0.4 eV per atom on average, and a compound carries its elements' errors in proportion.", "A label such as Sr1 counts that element's sites, in the structure's order.", "Our list of phases has no other structure of this formula, so none was compared.", "The gap in r²SCAN is typically 20 to 30% too narrow, by our tests."], "structure": {"cell": {"a": 4.039, "b": 17.176, "c": 12.698}, "sites": [["Sr", "4a", 0, 0.1121, 0], ["Sr", "4a", 0, 0.1388, 0.3823], ["Y", "4a", 0, 0.2134, 0.6734], ["In", "4a", 0, 0.4722, 0.2364], ["S", "4a", 0, 0.052, 0.6291], ["S", "4a", 0, 0.2846, 0.0284], ["S", "4a", 0, 0.3162, 0.3161], ["S", "4a", 0, 0.3691, 0.6879], ["S", "4a", 0, 0.4918, 0.9191]], "relaxed_in": "r²SCAN", "before_relaxation": {"source": "a calculated one from the Alexandria database", "space_group": "Cmc2_1", "cell": {"a": 4.057, "b": 17.383, "c": 12.7}, "sites": [["Sr", "4a", 0, 0.1119, 0], ["Sr", "4a", 0, 0.1364, 0.3724], ["Y", "4a", 0, 0.2144, 0.6639], ["In", "4a", 0, 0.4615, 0.2345], ["S", "4a", 0, 0.0519, 0.622], ["S", "4a", 0, 0.2848, 0.019], ["S", "4a", 0, 0.3151, 0.309], ["S", "4a", 0, 0.3672, 0.6822], ["S", "4a", 0, 0.4927, 0.914]]}}, "values": {"formation_energy_eV_per_atom": -1.994, "energy_above_hull_meV_per_atom": 14, "cohesive_energy_eV_per_atom": 4.76, "band_gap_eV": 2.3, "gap_is_direct": true, "least_direct_gap_eV": 2.3, "density_g_per_cm3": 4.07, "volume_Å3_per_atom": 24.47, "magnetic_order": "none", "dimensions_of_bonding": 3, "is_polar": true, "nearest_neighbours_Å": {"In–S": 2.4, "Y–S": 2.68, "Sr–S": 2.98}, "neighbours": {"Sr1 and Sr2": "8 S at 2.98 to 3.47 Å", "Y": "6 S at 2.68 to 2.83 Å [YS₆ octahedron, angles 83 to 98°]", "In": "5 S (3 at 2.40 to 2.47 and 2 at 2.79 to 2.86 Å)", "S1": "2 In at 2.47 Å (110° apart), 1 Y at 2.83 Å and 2 Sr at 3.26 and 3.47 Å", "S2": "2 Y at 2.73 Å and 3 Sr (1 at 2.98 and 2 at 3.04 Å)", "S3": "2 Y at 2.76 Å, 1 In at 2.86 Å and 3 Sr (1 at 3.16 and 2 at 3.32 Å)", "S4": "1 Y at 2.68 Å, 1 In at 2.79 Å and 4 Sr (2 at 3.14 and 2 at 3.19 Å)", "S5": "1 In at 2.40 Å and 4 Sr (2 at 3.05 and 2 at 3.07 Å)"}, "shortest_distances_of_other_pairs_Å": {"Y–In": 3.86, "Sr–Y": 3.91, "Sr–In": 3.96}, "lowest_mixture_of_other_formulas": [{"formula": "SrIn2S4", "space_group": "Fddd", "share_of_atoms": 0.389, "formation_energy_eV_per_atom": -1.293, "structure_is_from": "the Materials Project"}, {"formula": "SrY2S4", "space_group": "Pnma", "share_of_atoms": 0.389, "formation_energy_eV_per_atom": -2.462, "structure_is_from": "the Materials Project"}, {"formula": "SrS", "space_group": "Fm-3m", "share_of_atoms": 0.222, "formation_energy_eV_per_atom": -2.464, "structure_is_from": "the Materials Project"}], "energy_above_that_mixture_meV_per_atom": 14}, "notes_on_the_results": {"notes": ["DFT reaches this structure both by itself and after a learned potential has taken the relaxation's first steps. No distortion of lower symmetry was looked for, except any that an order of spins or orbitals brings, so the crystal may be unstable against one.", "Through its 8 S, Sr1 shares faces with 3 Sr, edges with 3 Sr, 3 Y and 4 In, and corners with 4 Sr and 3 Y. Through its 8 S, Sr2 shares faces with 3 Sr and 1 Y, edges with 3 Sr, 2 Y and 2 In, and corners with 4 Sr, 2 Y and 3 In. Through its 6 S, Y shares a face with 1 Sr, edges with 5 Sr, 2 Y and 2 In, and corners with 5 Sr and 1 In. Through its 5 S, In shares edges with 6 Sr and 2 Y, and corners with 3 Sr, 1 Y and 2 In (In–S–In 110°).", "The formation energy is relative to fcc Sr (ferromagnetic in r²SCAN, unlike the real metal; the moments lower that metal by about 8 meV per Sr atom), hcp Y (ferromagnetic in r²SCAN, unlike the real metal; the moments lower that metal by about 40 meV per Y atom), tetragonal In and orthorhombic S₈.", "No moments survive from a start with parallel spins.", "The band gap is direct, at Γ."]}, "run_times": {"relaxation_and_ground_state": ["The learned potential PET-MAD, first guess at the structure, which DFT may not use (18 atoms): 13 s on 4 vCPUs (AMD EPYC).", "r²SCAN single point, 2 runs (18 atoms, 24 k-points, spin-polarised): 35 to 36 s each on 4 vCPUs (AMD EPYC).", "r²SCAN single point (18 atoms, 120 k-points): 13 s on 16 vCPUs (AMD EPYC).", "r²SCAN relaxation, 2 runs (18 atoms): 45 s (20 k-points, 7 steps) and 64 s (24 k-points, 9 steps) on 4 vCPUs (AMD EPYC).", "r²SCAN single point with band energies (18 atoms, 24 k-points, bands at 48 k-points): 23 s on 16 vCPUs (AMD EPYC).", "r²SCAN single point with band energies (18 atoms, 24 k-points, bands at 4 k-points): 23 s on 4 vCPUs (AMD EPYC).", "Together these used 24 vCPU-minutes."]}}